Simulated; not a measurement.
{"film": "amorphous In–Ga–Zn oxide (In:Ga:Zn = 3:1:2)", "defect": "an oxygen vacancy", "method": "Plane-wave PAW DFT in VASP 6.6.1, with the potentials In_d, Ga_d_GW, Zn, O and H, at 450 eV, in a periodic amorphous cell of about 72 metal atoms, made self-consistent at the one k-point (¼, ¼, ¼). Each run begins with a rough one in PBEsol, which in a charged cell gives a BRMIX warning, as it starts from neutral atoms. Every run is a single point at a structure that r²SCAN relaxed in our DFT code, in a cell that a learned potential had quenched. A defect's structure is a minimum from a search about one site. It needn't be the lowest there, nor its charge the stable one. The cell has one defect for about 100 O, and a uniform background cancels any charge. Its O are matched to the perfect film's by the least movement, which also names any vacant site, and a distance from the defect is from the nearest of that site and its H. r²SCAN and LAK are meta-GGAs, and HSE06 is a screened hybrid. A quadrupole coupling, as NMR sees it, is C_Q = eQV_zz/h, where V_zz is the largest principal value in size of the electric field gradient at the nucleus, with the atoms at rest and no spin. η is that tensor's asymmetry, from 0 to 1, and near 1 the sign of C_Q means little. Q is 2.85783 for ²H, −25.58 for ¹⁷O, 772 for ¹¹⁵In, 107 for ⁷¹Ga and 122 for ⁶⁷Zn, in mb (Pyykkö, Mol. Phys. 116, 1328, 2018), the last good to 8%. The cores are frozen, so their polarisation is left out. The atoms described are any H, any hydroxyl's O, the nearest metal to any H on metal and, where electrons are trapped, the nearby metal or pair of metals whose spheres gain most s electrons in r²SCAN. Beside an H, those must also match the metals that hold the electrons in our DFT code. If that leaves no O or no metal, the most changed one is added, which is that within 4 Å whose 1s level the defect moves most, up or down. In, Ga and Zn count as bonded to O within 2.65, 2.35 and 2.5 Å, and to H within 2.45, 2.2 and 2.25, and H to O within 1.3.", "film's_making": "The film is modelled by 7 cubic, periodic and stoichiometric cells of 168 atoms, with no surface and no hydrogen of their own. A learned potential cooled each from a melt, at 10 K/ps from 1,900 to 700 K, at no pressure. 1 more of this film's cells was dropped for beginning to crystallise. r²SCAN relaxed the cells to zero pressure, though a cube keeps a shear stress of about 1 GPa, and aged them: it put a vacancy (neutral, and +2) or a proton at each O, or a hydride beside each metal atom, relaxed, undid that and relaxed again, and kept any form that was over 0.04 eV lower with no O–O or metal–metal bond. A wider search can still find lower ones. A sputtered or ALD film isn't made so, and its structure may differ.", "known_errors": "Against PySCF's r²SCAN with all electrons in 11 small molecules, the gradients at In, Ga and Zn were on average 10 to 12% too small with the usual potentials, and 2 to 4% with semicore ones, which free the next s and p shells. With either they were about 4% too small at O, and 3% too large at H. In four cells of amorphous InGaZnO₄, semicore potentials raised In's by 10%, Ga's by 9% and Zn's by 4%. No value here is corrected for that. In five defects' cells with the usual potentials, a cutoff of 600 eV or four k-points moved an element's in r²SCAN by under 1% on average. No larger cell was tried, and no second code has repeated a film.", "lab_check": "Against seven measured couplings of Zn, Ga and O in crystalline oxides and hydroxides, r²SCAN's median miss was 20%, which misses our bar of 15%, LAK's 20% and HSE06's 18%. r²SCAN's were 20 to 26% too small at three Ga, 43% at the one Zn, and up to 17% too large at three O. With semicore potentials, which we tried afterwards, its median miss was 18%. We found none at In or H, or in a film.", "series": "Quadrupole couplings: oxygen vacancies in amorphous In–Ga–Zn oxide (In:Ga:Zn = 3:1:2)", "cell": {"name": "cell 2, site 140, from a later search", "atoms_with_no_defect": "In36 Ga12 Zn24 O96", "side_Å": 12.87, "film's_density_g/cm³": 6.19}, "charge": "+2", "metals_about_the_vacant_site_in_the_perfect_film": "In2GaZn", "atoms_within_4_Å_of_the_defect_or_described_below,_by_their_numbers_in_this_cell,_xyz_in_Å": "the vacant site: 0.00 0.00 0.00; O 87: -0.76 1.08 0.66; In 35: -0.06 -0.79 1.78; Ga 36: 0.07 1.77 -0.82; O 151: 0.59 -2.28 0.35; O 106: -1.97 -1.28 0.98; In 0: -2.55 0.37 -0.26; O 122: 1.69 1.32 -1.60; O 132: -1.41 1.31 -1.98; O 156: 0.22 -1.24 -2.58; In 20: -1.13 -2.57 -0.85; O 153: 2.07 1.72 1.43; Zn 59: 2.97 1.09 -0.12; O 129: -2.61 -1.31 -1.67; O 73: 3.24 -0.92 0.20; Zn 60: 2.31 -2.44 -0.55; Zn 64: -1.32 2.08 2.35; Zn 62: 1.83 -0.14 -2.88; O 121: -0.21 0.65 3.38; O 138: 1.89 -1.00 2.86; O 78: 0.49 3.51 -0.54; In 27: -1.63 -0.49 -3.41", "about_this_form": ["The film doesn't go back once this defect is undone, so its changes include a lasting rearrangement."], "nuclei": [{"nucleus": "¹⁷O of atom 132", "is": "the most changed O within 4 Å", "neighbours_(and_how_many_O_each_metal_has)": "Ga at 1.93 Å (4 O), Zn at 1.98 Å (4 O), In at 2.27 Å (5 O), In at 2.31 Å (6 O)", "from_the_defect_Å": 2.77, "in_the_perfect_film": "Ga at 1.95 Å (5 O), Zn at 1.97 Å (4 O), In at 2.17 Å (6 O), In at 2.43 Å (6 O)", "moved_from_there_Å": 0.32, "in_the_perfect_film_in_r²SCAN": {"C_Q_MHz": 2.6, "η": 0.88}, "C_Q_MHz": {"r²SCAN": 3.06, "LAK": 2.82, "HSE06": 3.22}, "η": {"r²SCAN": 0.19, "LAK": 0.22, "HSE06": 0.19}}, {"nucleus": "¹¹⁵In of atom 35", "is": "the most changed metal within 4 Å", "neighbours": "O at 2.13, 2.16, 2.16, 2.24, 2.27 and 2.28 Å; nearest metal Ga at 2.94 Å", "from_the_defect_Å": 1.95, "in_the_perfect_film": "O at 2.09, 2.12, 2.15, 2.21, 2.24 and 2.26 Å; nearest metal Ga at 2.89 Å", "moved_from_there_Å": 0.23, "in_the_perfect_film_in_r²SCAN": {"C_Q_MHz": 122, "η": 0.95}, "C_Q_MHz": {"r²SCAN": 238, "LAK": 235, "HSE06": 251}, "η": {"r²SCAN": 0.57, "LAK": 0.58, "HSE06": 0.58}}], "other_atoms_within_4_Å": {"columns": "the atom (and its neighbours), its distance from the defect in Å, C_Q in MHz in the perfect film in r²SCAN, the same here in r²SCAN, LAK and HSE06, and η here in r²SCAN", "rows": ["O 87 (In2GaZn, was InGa2Zn) 1.47 3.21 1.69 1.64 1.76 0.81", "Ga 36 (4 O, was 5 O) 1.96 -24.3 19.8 19.9 20.4 0.74", "O 151 (In3Zn) 2.38 2.74 0.95 0.82 1.02 0.78", "O 106 (In4) 2.55 3.19 -2.68 -2.57 -2.78 0.96", "In 0 (5 O, was 6 O) 2.59 -182 -270 -267 -289 0.28", "O 122 (InGaZn2) 2.67 1.45 -2.64 -2.55 -2.72 0.62", "O 156 (In2Zn2, was InZn3) 2.88 -2.19 -1.90 -1.79 -2.02 0.52", "In 20 (6 O, was 5 O) 2.93 199 205 202 216 0.43", "O 153 (In2Zn) 3.04 4.00 4.29 3.98 4.48 0.12", "Zn 59 (4 O) 3.17 -23.3 -20.9 -21.2 -21.9 0.96", "O 129 (In3Zn) 3.37 -2.53 2.24 2.18 2.26 0.78", "O 73 (Ga2Zn2) 3.37 -3.34 -3.23 -3.07 -3.32 0.30", "Zn 60 (3 O, was 4 O) 3.40 13.8 46.1 47.1 46.7 0.52", "Zn 64 (4 O) 3.41 19.6 -24.0 -24.4 -25.1 0.59", "Zn 62 (4 O) 3.42 10.0 5.2 5.2 5.2 0.91", "O 121 (In2Zn2) 3.45 -1.69 2.47 2.37 2.57 0.85", "O 138 (In3Ga, was In2Ga2) 3.57 -2.60 2.23 2.16 2.30 0.52", "O 78 (In2Ga) 3.59 -4.63 -4.92 -4.65 -5.08 0.93", "In 27 (6 O) 3.81 221 229 227 241 0.97"]}, "run_times": ["r²SCAN ground state, with core levels and field gradients, in VASP, 2 runs (167 to 168 atoms): 549 to 1,105 s each on 16 vCPUs (AMD EPYC).", "LAK ground state, with core levels and field gradients, in VASP (167 atoms): 688 s on 16 vCPUs (Intel Xeon).", "HSE06 ground state, with core levels and field gradients, in VASP (167 atoms): 3,824 s on 16 vCPUs (AMD EPYC)."]}